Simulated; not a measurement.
{"formula": "BaCaMgAsP", "space_group": "Cmc2_1", "property": "point defect", "of": {"defect": "As vacancy"}, "method": {"name": "HSE06 supercell at one k-point, with the atoms held where r²SCAN+rVV10 left them after a search in PBEsol, and corrected for its size", "program": "VASP 6.6.1, with our DFT code for the band gap and the permittivities, and pydefect 0.10.1 for the correction", "known_error": "Seven anion vacancies' levels were 0.5 eV from measured ones on average."}, "notes": ["Charges from +3 to +1 were calculated, in a supercell of 50 atoms whose images lie 11.3 Å apart. There, at one mean-value k-point, away from Γ, VASP relaxed six defect structures with PBEsol, and then, with r²SCAN+rVV10, the best at each charge that the defect held. A relaxation stops, often at its first step in the second functional, once it is predicted to gain under 4 meV more in the first or 8 meV in the second, and that gain is counted. One that runs out of steps may have up to 50 meV left. The size correction (after Kumagai and Oba) uses a static permittivity of 14.7 to 17.4 by axis.", "A shallow level's depth isn't the hybrid's own, since the model takes its mass and permittivity from the study in r²SCAN."], "caution": "Some of these results are doubtful; see the notes after them.", "values": {"host_band_gap_eV": 1.31, "stable_charges": [2, 1, 0], "further_charges_may_be_stable": true, "transition_levels": [{"charges": "+2/+1", "above_valence_band_eV": 0.47, "below_conduction_band_eV": 0.84}, {"charges": "+1/0", "above_valence_band_eV": 1.29, "below_conduction_band_eV": 0.02, "kind": "shallow donor"}]}, "structure": {"cell": {"a": 4.394, "b": 17.381, "c": 7.118}, "sites": [["Ba", "4a", 0, 0.2018, 0], ["Ca", "4a", 0, 0.0287, 0.309], ["Mg", "4a", 0, 0.4066, 0.1412], ["As", "4a", 0, 0.4443, 0.5171], ["P", "4a", 0, 0.1613, 0.5511]], "relaxed_in": "r²SCAN+rVV10", "starting_structure": "a calculated one from the Open Quantum Materials Database"}, "ground_state": {"method": "r²SCAN+rVV10", "program": "our DFT code", "energy_above_hull_meV_per_atom": 4, "magnetic_order": "none"}, "notes_on_the_results": {"notes": ["VASP then ran HSE06 on three of the defect's structures and on the perfect cell, with the atoms held. Those are the states that were stable in r²SCAN or might become so, and the hybrid hasn't tested any other charge. The valence-band top is the perfect cell's highest level, moved by r²SCAN's step from its k-point to the true top, and the gap of 1.3 eV is HSE06's by our DFT code.", "As the Fermi level rises through the gap, the defect's charge goes from +2 to +1, then 0. (+2/+1) lies 0.47 eV above the valence-band top and 0.84 eV below the conduction-band bottom. (+1/0) is shallow: no supercell had that charge, and a hydrogen-like model with a calculated band mass of 0.36 free-electron masses binds it by roughly 0.019 eV. No negative state was found to be stable in the gap.", "Counting from the valence-band top, the study from r²SCAN+rVV10's energies, in the same gap, has (+2/+1) at 0.49 eV; (+1/0) shallow, about 0.019 eV from the conduction-band bottom by a hydrogen-like model.", "At a charge of +2, with one unpaired electron, its 2 nearest Mg (at first 2.75 Å away) move about 0.2 Å outwards, and its 4 nearest Ca (at first 3.03 to 3.06 Å away) move about 0.1 Å outwards. At a charge of +1, its 2 nearest Mg (at first 2.75 Å away) move by under 0.05 Å on average, and its 4 nearest Ca (at first 3.03 to 3.06 Å away) move about 0.05 Å outwards.", "No run was made at a charge of 0, so a deeper state there isn't ruled out. No run was made at a negative charge, since the search stops where PBEsol shows no level of the defect's own for more electrons, so such a state isn't ruled out. No search was made for a distortion that traps its electron on the host's atoms, and one so light is taken to stay free.", "The remaining notes are on the crystal's structure and ground state.", "At its size, the gap in r²SCAN+rVV10 is typically 20 to 40% too narrow, by our tests, and can be under half the real one."]}, "run_times": {"this_property": ["Our DFT code, r²SCAN single point, 2 runs (10 atoms): 15 s (40 k-points) and 27 s (162 k-points) on 4 vCPUs (AMD EPYC).", "Our DFT code, r²SCAN single point with band energies, 2 runs (10 atoms, 40 k-points): 12 s (bands at 8 k-points) and 29 s (bands at 63 k-points) on 4 vCPUs (AMD EPYC).", "Our DFT code, HSE06 single point with band energies (10 atoms, 48 k-points, bands at 2 k-points): 2.2 min on 16 vCPUs (Intel Xeon).", "Our DFT code, r²SCAN single point with band energies (10 atoms, 80 k-points, bands at 4 k-points): 15 s on 4 vCPUs (Intel Xeon).", "Our DFT code, r²SCAN DFPT Γ-point phonons, permittivity and Born charges with their ground state (10 atoms, 120 k-points, further k-points of its own for the field's response): 2.9 min on 16 vCPUs (Intel Xeon).", "pydefect, finite-size charge corrections, 12 runs: 2 to 3 s each on 4 vCPUs, summing to 28 s.", "Its runs, timed or not, include those on the perfect crystal, and the semilocal search for the defect's structures."]}}